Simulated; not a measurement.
{"formula": "SrPtO3", "space_group": "P6_3mc", "property": "phonon spectrum", "method": {"name": "harmonic phonons by finite displacements in r²SCAN", "program": "Our DFT code for the forces and phonopy 4.13 for the interpolation, with our own scripts for the force constants and sums", "known_error": "In our tests of r²SCAN, 11 of 136 crystals with a measured structure had an imaginary mode, and in 7 crystals whose lowest mode was at 20i to 73i cm⁻¹, VASP's lay within 9 cm⁻¹ of it."}, "notes": ["The force constants are from frozen waves at 4 distinct wavevectors, on a superlattice that is at least 10 Å across.", "The LO–TO splitting is from Born charges and ε∞ found by perturbation theory in our DFT code with r²SCAN.", "The optical frequencies at Γ are without the shift of the longitudinal modes.", "The zone's boundary is listed only where a wave doubles the cell.", "The dispersion's lines are in the reciprocal axes of the conventional cell, and run from Γ up to the wave that doubles the primitive cell. A point with * is interpolated, which is least sure for the lowest branches, and can make a real mode imaginary. At ζ = 0 the longitudinal modes have their shift for that direction.", "A negative frequency is an imaginary one.", "The values leave out spin–orbit coupling.", "The remaining notes are on the crystal's structure and ground state.", "In our tests on compounds of Rh, Ir, Pd, Pt or Au with oxygen or a halogen, the gap in r²SCAN was typically 30 to 50% narrower than HSE06's, which may itself be too wide.", "With spin–orbit coupling a gap in r²SCAN is usually too narrow, so it needn't be nearer the real one than the gap without."], "caution": "Some of these results are doubtful; see the notes after them.", "values": {"has_imaginary_modes": true, "most_imaginary_frequency_cm-1": -134, "most_imaginary_at": "Γ", "highest_frequency_cm-1": 653, "optical_frequencies_at_gamma_cm-1": [-134, 96, 112, 112, 112, 112, 123, 151, 151, 245, 263, 263, 335, 377, 377, 443, 443, 490, 512, 512, 534, 571, 571, 573, 573, 632, 647], "highest_longitudinal_frequency_at_gamma_cm-1": 653, "frequencies_at_zone_boundary_cm-1": {"M": [-53, 14, 48, 74, 88, 103, 109, 119, 127, 154, 157, 168, 243, 273, 288, 333, 364, 385, 442, 460, 480, 511, 516, 524, 569, 573, 587, 595, 637, 641], "A": [56, 56, 56, 56, 110, 110, 116, 116, 116, 116, 144, 144, 215, 215, 330, 330, 330, 330, 483, 483, 483, 483, 578, 578, 578, 578, 585, 585, 642, 642], "L": [58, 58, 86, 86, 104, 104, 116, 116, 132, 132, 192, 192, 208, 208, 314, 314, 345, 345, 481, 481, 499, 499, 537, 537, 577, 577, 602, 602, 620, 620]}, "dispersion_cm-1": {"(ζ, 0, 0)": {"ζ = 0": [-134, 0, 0, 0, 96, 112, 112, 112, 123, 151, 151, 177, 245, 263, 263, 335, 377, 388, 443, 443, 490, 512, 513, 534, 571, 571, 573, 632, 632, 647], "ζ = 1/4*": [-103, 12, 37, 59, 93, 102, 107, 117, 125, 153, 155, 171, 241, 271, 276, 334, 371, 387, 443, 451, 484, 512, 516, 529, 569, 574, 575, 617, 633, 646], "ζ = 1/2": [-53, 14, 48, 74, 88, 103, 109, 119, 127, 154, 157, 168, 243, 273, 288, 333, 364, 385, 442, 460, 480, 511, 516, 524, 569, 573, 587, 595, 637, 641]}, "(ζ, ζ, 0)": {"ζ = 0": [-134, 0, 0, 0, 96, 112, 112, 112, 123, 151, 151, 177, 245, 263, 263, 335, 377, 388, 443, 443, 490, 512, 513, 534, 571, 571, 573, 632, 632, 647], "ζ = 1/3*": [-28, 4, 72, 72, 83, 105, 105, 126, 126, 155, 160, 160, 262, 262, 279, 333, 376, 376, 452, 452, 478, 516, 516, 520, 567, 567, 587, 622, 622, 635], "ζ = 1/2": [-53, 14, 48, 74, 88, 103, 109, 119, 127, 154, 157, 168, 243, 273, 288, 333, 364, 385, 442, 460, 480, 511, 516, 524, 569, 573, 587, 595, 637, 641]}, "(0, 0, ζ)": {"ζ = 0": [-134, 0, 0, 0, 112, 112, 112, 112, 115, 123, 151, 151, 245, 263, 263, 335, 377, 377, 443, 443, 512, 512, 534, 571, 571, 573, 573, 613, 632, 653], "ζ = 1/4*": [-81, -15, -15, 81, 102, 102, 112, 112, 120, 132, 132, 135, 220, 287, 287, 297, 364, 364, 458, 458, 504, 504, 553, 572, 572, 577, 577, 606, 635, 650], "ζ = 1/2": [56, 56, 56, 56, 110, 110, 116, 116, 116, 116, 144, 144, 215, 215, 330, 330, 330, 330, 483, 483, 483, 483, 578, 578, 578, 578, 585, 585, 642, 642]}}, "density_of_states": {"bin_width_cm-1": 40, "percent_of_modes": [2, 7, 15, 12, 2, 2, 5, 5, 4, 4, 0, 6, 9, 5, 11, 8, 1], "percent_imaginary": 1.3}, "mean_frequency_cm-1": null, "zero_point_energy_meV_per_atom": null, "vibrational_entropy_J_per_K_mol_atoms": null, "isochoric_heat_capacity_J_per_K_mol_atoms": null}, "structure": {"cell": {"a": 5.498, "c": 5.543}, "sites": [["Sr", "2b", "1/3", "2/3", 0], ["Pt", "2a", 0, 0, 0.0983], ["O", "6c", 0.1552, 0.8448, 0.346]], "relaxed_in": "r²SCAN", "starting_structure": "a calculated one from the Alexandria database"}, "ground_state": {"method": "r²SCAN", "program": "our DFT code", "energy_above_hull_meV_per_atom": 67, "magnetic_order": "none"}, "notes_on_the_results": {"notes": ["There are imaginary modes at 2 of the 4 wavevectors that were calculated. The lowest calculated mode is 134i cm⁻¹ at Γ. It has 100% of its kinetic energy on O, and moves the atoms mostly perpendicular to c. O moves furthest. So the crystal would distort at 0 K, unless zero-point motion prevents it. Heat can make such a structure stable, which harmonic phonons can't show.", "The sums over the modes don't count as values, since they need every mode to be real. With every imaginary mode, which is 1.3% of all, taken as a real one of the same size, the sums over the zone give a mean frequency of 323 cm⁻¹, a zero-point energy of 60.0 meV per atom, and at 298 K an entropy of 24.3 and a heat capacity of 19.6 J/(K·mol of atoms). The lowest gap in the spectrum runs from 388 to 442 cm⁻¹.", "The remaining notes are on the crystal's structure and ground state.", "The crystal lies 67 meV per atom above another structure of this formula, one built by analogy with a form of CaPtO₃, in space group Cmcm."]}, "run_times": {"this_property": ["Our DFT code, r²SCAN single point, 9 runs (10 atoms, 6×6×6 k-mesh): 25 to 54 s each on 4 vCPUs (Intel Xeon), summing to 7.4 min.", "Our DFT code, r²SCAN single point, 22 runs (20 atoms, 108 k-points): 15 to 41 s each on 16 vCPUs (Intel Xeon), summing to 9.6 min.", "Our DFT code, r²SCAN DFPT permittivity and Born charges with their ground state (10 atoms, 5×5×5 k-mesh, further k-points of its own for the field's response): 11 s on 16 vCPUs (Intel Xeon).", "phonopy, phonon spectrum and thermal properties from given force constants (10 atoms): 2 s on 4 vCPUs (Intel Xeon).", "phonopy, phonon density of states from given force constants (10 atoms): 2 s on 4 vCPUs (Intel Xeon).", "phonopy, phonon dispersion from given force constants (10 atoms): 2 s on 4 vCPUs (Intel Xeon).", "Together these used 3.1 vCPU-hours."]}}